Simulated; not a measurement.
{"formula": "Cu5Al3", "space_group": "Cmmm", "property": "plasma frequency and Fermi velocity", "method": {"name": "r²SCAN", "program": "The DFT code and BoltzTraP2 26.3.1", "known_error": "In our tests on 28 metals, its plasma frequencies missed the measured ones by 13% in the median and were mostly too high, most of all in the magnets Fe and FeSn, at 1.7 and 2.6 times the measured."}, "notes": ["BoltzTraP2 interpolated the bands from 2253 irreducible k-points. The sums over the Fermi surface are at 300 K, without spin–orbit coupling. The plasma frequency is Drude's, unscreened. All electrons are taken to have one mean free path λ, which isn't calculated. Correlations that make electrons heavier are left out."], "values": {"plasma_frequency_eV": 7.21, "rms_fermi_velocity_1e5_m_per_s": 11.7, "resistivity_times_mean_free_path_1e-16_ohm_m2": 11.4, "lowest_plasma_frequency_eV": 6.46, "highest_plasma_frequency_eV": 7.64, "resistivity_times_mean_free_path_along_best_axis_1e-16_ohm_m2": 10.2, "resistivity_times_mean_free_path_along_worst_axis_1e-16_ohm_m2": 13.6}, "structure": {"cell": {"a": 5.983, "b": 8.163, "c": 4.083}, "sites": [["Cu", "2a", 0, 0, 0], ["Cu", "4e", 0.25, 0.25, 0], ["Cu", "4h", 0.2666, 0, 0.5], ["Al", "2b", 0.5, 0, 0], ["Al", "4j", 0, 0.2361, 0.5]], "relaxed_in": "r²SCAN", "starting_structure": "a calculated one from the Alexandria database"}, "ground_state": {"method": "r²SCAN", "program": "dft", "energy_above_hull_meV_per_atom": 12, "magnetic_order": "none"}, "notes_on_the_results": {"notes": ["The plasma frequency is 7.64 eV along c, 7.47 along b and 6.46 along a, with a root mean square of 7.21.", "The resistivity times λ is 10.2 × 10⁻¹⁶ Ω m² along c, 10.8 along b and 13.6 along a, with a harmonic mean of 11.4."]}, "run_times": {"this_property": ["r²SCAN single point with band energies (8 atoms, 480 k-points, bands at 137 k-points): 17 s on 4 vCPUs (AMD EPYC).", "r²SCAN single point with band energies, 7 runs (8 atoms, 480 k-points): from 8 s (bands at 324 k-points) to 14 s (bands at 1,127 k-points) on 16 vCPUs (AMD EPYC), summing to 73 s.", "BoltzTraP2, band interpolation and Boltzmann transport, 4 runs (8 atoms, 4 bands): from 9 s (324 irreducible k-points) to 36 s (2,253 irreducible k-points) on 4 vCPUs (AMD EPYC), summing to 73 s.", "Together these used 25 vCPU-minutes."]}}